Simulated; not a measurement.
{"material": "amorphous C₇₁Si₂₉ at 2.052 g/cm³", "nominal_atomic_percent": {"C": 71.0, "Si": 29.0}, "how_its_cells_were_made": "Learned potentials (NEPs) cooled 6 melts of about 100 atoms (starting temperature 3300 to 4000 K) at 33 to 140 K/ps, at the stated density. Of several coolings of each, the amorphous one of lowest energy was annealed by the learned potential PET-MAD. The amorphous ones were 5 from NEP89. VASP, in r²SCAN+rVV10 without spin, then relaxed each glass's atoms at 0 K. Springs hindered gas molecules from forming while it was hot. The density is an input. So fast a quench leaves far more dangling bonds than a real film has, and the composition may really crystallise or unmix.", "remarks": ["Some of these results are doubtful; see the notes after them."], "cell": "Number 1 of 5. One cell's values scatter about the glass's.", "atoms_in_the_cell": {"C": 71, "Si": 29}, "structure": {"method": "A learned potential's quench, last relaxed in r²SCAN+rVV10 by our DFT code.", "cubic_cell_side_angstrom": 11.05, "positions_angstrom": {"C": [[1.68, 4.56, 10.09], [7.87, 1.16, 4.24], [8.61, 8.06, 8.22], [4.81, 6.31, 6.44], [1.21, 9.82, 3.68], [5.82, 0.13, 7.87], [8.9, 5.65, 4.21], [9.73, 6.27, 6.3], [3.57, 5.48, 4.65], [8.65, 7.17, 5.91], [9.8, 5.27, 5.28], [6.65, 1.79, 4.12], [3.61, 8.75, 9.89], [7.96, 7.96, 6.84], [0.21, 8.12, 10.8], [5.87, 8.93, 5.63], [6.98, 10.81, 8.16], [4.48, 0.37, 7.49], [2.53, 5.52, 10.62], [7.78, 2.51, 6.68], [8.2, 5.95, 10.82], [6.02, 4.16, 6.97], [6.49, 8.1, 6.61], [6.91, 6.69, 0.02], [6.0, 2.71, 4.99], [6.59, 3.1, 6.22], [0.87, 1.77, 9.17], [6.29, 6.12, 8.42], [4.66, 8.18, 10.52], [6.43, 9.8, 4.61], [6.99, 0.59, 2.12], [5.08, 2.38, 2.29], [3.92, 5.12, 10.96], [4.75, 9.48, 1.55], [8.91, 8.09, 1.7], [3.68, 1.8, 9.48], [4.77, 3.27, 4.56], [5.98, 1.34, 2.84], [3.61, 8.02, 4.94], [5.76, 6.97, 7.23], [4.9, 2.91, 0.95], [8.35, 10.69, 8.57], [4.1, 9.82, 2.62], [4.0, 4.05, 0.81], [6.68, 4.68, 8.09], [10.24, 0.96, 6.65], [1.52, 2.62, 2.09], [1.19, 2.25, 0.83], [3.96, 6.69, 5.28], [0.49, 0.52, 6.52], [5.4, 8.85, 0.57], [4.32, 3.04, 3.26], [8.24, 6.87, 4.54], [2.73, 5.35, 3.5], [8.2, 2.74, 7.98], [10.63, 1.65, 9.58], [2.24, 7.46, 2.03], [1.53, 9.91, 8.82], [3.5, 1.05, 8.27], [9.14, 9.41, 8.77], [8.04, 0.13, 3.17], [0.12, 9.78, 2.86], [7.7, 3.86, 8.7], [4.95, 4.88, 6.38], [10.97, 6.58, 0.11], [7.64, 9.83, 3.89], [2.45, 6.42, 2.77], [9.93, 10.8, 0.67], [2.62, 9.34, 9.35], [4.28, 4.4, 5.26], [4.36, 9.06, 5.49]], "Si": [[8.99, 1.77, 5.52], [10.52, 1.54, 0.37], [7.16, 0.98, 0.33], [9.2, 4.57, 2.69], [7.71, 6.91, 9.33], [9.37, 1.28, 8.31], [2.1, 2.69, 10.2], [5.12, 1.82, 10.57], [1.5, 0.19, 4.96], [8.47, 10.26, 10.56], [9.9, 0.17, 2.58], [0.58, 1.92, 3.56], [10.27, 3.58, 4.53], [10.3, 6.8, 8.0], [1.66, 7.07, 0.3], [7.26, 8.4, 0.6], [1.63, 0.57, 8.04], [3.78, 10.84, 5.8], [10.54, 9.12, 1.19], [9.44, 6.36, 1.09], [10.93, 5.24, 9.81], [2.93, 3.83, 2.39], [8.31, 8.24, 3.42], [11.03, 8.85, 9.04], [5.28, 6.35, 10.24], [2.72, 8.73, 3.36], [8.61, 2.82, 0.98], [8.7, 4.29, 10.21], [5.02, 10.91, 3.88]]}}, "density": {"method": "It's an input.", "g_per_cm3": 2.05}, "pressure": {"method": "The static pressure at that density, in r²SCAN+rVV10 by our DFT code.", "known_error": "It was within 1.5 GPa of VASP's in 19 films. It depends on the quench, and isn't a prediction of a deposited film's stress.", "gpa": -3.5}, "thermal_conductivity": {"method": "Calculated by the harmonic theory of Allen and Feldman, in r²SCAN+rVV10 without spin, by our plane-wave PAW DFT code. That relaxed the cell's atoms again at its volume, to 0.003 eV/Å, and found its force constants by perturbation theory, at 500 eV and the k-point (¼, ¼, ¼). They were interpolated to 4×4×4 wavevectors. The long-ranged forces of the Born charges are left out in this cell, where the filled and empty levels at that k-point, which may be a defect's, lie within 0.5 eV, and the levels there are smeared by 0.05 eV. A mode's diffusivity sums its couplings to the others by the heat flux, and we gave that sum's delta function a Gaussian's standard deviation of 1.8 meV, which is four spacings of the lower half of the modes. The modes have Bose–Einstein statistics, and the structure is frozen at every temperature. Anharmonicity, the long free paths of sound waves, any electrons' heat and a film's interfaces are left out.", "known_error": "It failed its check, and can read far too low. For 17 films of silicon nitride, silicon and carbon at room temperature, it gave a median 0.7 of the measured value, and 0.4 to 1.0 for eight in ten. It told them apart no better than one constant does. Hydrogenated silicon came out at a third of the measured value, and a bulk diamond-like carbon at under a tenth. Three carbon films read 0.8 to 1.5 at room temperature, and 0.4 to 0.9 at 100 K.", "cautions": ["Some of these results are doubtful; see the notes after them."], "at_300_k_w_per_m_k": 0.92, "along_x_y_and_z_at_300_k_w_per_m_k": [0.971, 0.861, 0.927], "by_temperature_w_per_m_k": {"100 K": 0.394, "150 K": 0.603, "200 K": 0.75, "250 K": 0.85, "300 K": 0.92, "400 K": 1.0, "500 K": 1.05, "600 K": 1.08}, "notes_on_the_results": {"cautions": ["In this cell, halving or doubling the Gaussian changes the value at 100 K by 12%."]}}, "notes_on_the_results": {"remarks": ["1 of the 6 melts ended with crystallites or stacked layers, and is left out.", "The cells that count have small voids, as 2% of their volume lies over 2.5 Å from any atom."]}, "run_times": ["r²SCAN+rVV10 relaxation, perturbation theory and Allen–Feldman sums in our DFT code (100 atoms): 473 s on 16 vCPUs (AMD EPYC)."]}